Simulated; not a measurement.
{"material": "amorphous SiO₂/largely crystalline HfO₂ with an oxide layer of 50% Be and 50% Ti", "family": "dipole layers between amorphous silica and largely crystalline hafnia", "design": {"dopant": "Ti", "codopant": "Be", "share": 50}, "added_cations_1e14_per_cm2": {"Be": 3.63, "Ti": 3.63}, "method": "Learned potentials made this structure. NEP89 quenched the two films, and PET-MAD relaxed them, and then, with every mass set to 25 u, melted the middle of the stack at 5000 K, held it at 3200 K for 4.5 ps, cooled it to 1400 K in 9 ps and then to 100 K, and relaxed it. r²SCAN at 500 eV (PAW, Γ point, dipole correction) then relaxed it for up to 12 steps, towards 0.12 eV/Å. Atoms tagged 0 stayed where the potentials put them, and those tagged 2 moved as one body. The undoped stacks' and crystalline oxides' values were calculated beforehand in the DFT code, with the same PAW files. A threshold shift is the vacuum step of a blank, which is the same stack with a layer of HfO₂, less this stack's.", "check_against_measurements": "This method missed its check: for six elements, differences between mean shifts were 0.32 V off, where 0.25 was allowed and predicting no change gives 0.44. That supports a large change's direction, and not its size. The other quantities are unchecked. No measured shift was compared for Be. Measured with Ti alone, in other stacks: about +0.25 V for 1 nm of its oxide (Maeng et al., Applied Physics Letters 96, 082905, 2010).", "limits": "There is no silicon channel, gate metal or fixed charge, and the layer was put at the interface by hand. The potentials have no explicit long-range electrostatics. PET-MAD's energies favour large dipoles more than r²SCAN's do, so it probably exaggerates differences between layers. The slab's free faces can set its gap. The melt's height is fixed by an assumed volume for each oxide, which the added thickness mostly repeats.", "note": "This is one small glass. Its step scatters from glass to glass by 0.6 to 1.2 V, depending on the layer, so only the mean of many is a prediction. A state's shares are as the DFT code divides it among the atoms, and another division would give other shares.", "zero_of_the_shifts": "The blank only adds HfO₂ to HfO₂, which should shift nothing, yet its vacuum step lies 0.26 ± 0.05 V from that of the stack with no layer, for an unknown cause. So the zero of these shifts is unsure by about that much, and those from the blank were mostly more negative than the measured ones.", "threshold_shift_of_all_cells_V": {"mean": 0.081, "standard_error": 0.068, "cells": 128, "mean_from_the_stack_with_no_layer": 0.345}, "r2SCAN": {"vacuum_step_hafnia_less_silica_eV": -0.192, "slab_gap_eV": 3.293, "highest_filled_state_shares": {"O": 0.94, "Si": 0.0, "Hf": 0.05, "Be": 0.0, "Ti": 0.01}, "lowest_empty_state_shares": {"O": 0.56, "Si": 0.43, "Hf": 0.0, "Be": 0.0, "Ti": 0.0}, "threshold_shift_V": -0.692, "largest_force_left_eV_per_angstrom": 0.084, "dopants": {"Be": {"effective_coordination_number": 2.9, "oxygen_bond_angstrom": 1.542, "share_of_its_oxygens_on_Si": 0.5, "share_of_its_oxygens_on_Hf": 0.6}, "Ti": {"effective_coordination_number": 4.18, "oxygen_bond_angstrom": 1.849, "share_of_its_oxygens_on_Si": 0.2, "share_of_its_oxygens_on_Hf": 0.67}}, "Si_O_Si_bridges": 43, "oxygens_on_one_Si": 9, "O_O_bonds": 0}, "structure_from_the_learned_potentials": {"cell_angstrom": [10.5, 10.5, 28.0], "elements": "O Si O O O O Si O O O Si O O Si O O Si Si Si O O Si O O O Si Si O Si O O O Si O O Si Si O O Si O Si O Si O O O O Si Si O O Si O O Si O O Si O O O O O O O Si O O O Si O O O Hf O O O O O Hf O O Hf O O Hf O O O Hf O O O Hf O O O Hf O Hf O O O O O O O O O O O Hf O O Hf Hf Hf O O Hf O O Hf Hf Hf Hf Hf Hf Hf O O O Hf Hf Hf O O O O O O Hf O O Be Be Ti Ti Ti Be O O Be O O O O O O O O O Ti", "tags": "01001000101100110111010010110011010010011000100000010010000101110110111111221222111211221221211221211122211212222211212222212122211111112111121211111111111111111111", "positions_angstrom": [[7.891, 5.193, 6.284], [9.424, 1.849, 10.181], [6.822, 0.282, 8.014], [1.609, 0.13, 7.965], [1.728, 1.313, 10.274], [0.536, 1.276, 5.843], [8.693, 3.921, 6.948], [8.406, 7.182, 7.986], [0.627, 7.663, 14.947], [0.491, 7.145, 7.878], [10.161, 4.581, 9.474], [7.87, 1.914, 9.804], [2.058, 3.404, 5.334], [9.74, 7.282, 8.924], [9.839, 6.08, 10.002], [6.827, 8.642, 9.874], [4.563, 2.6, 8.223], [2.931, 7.436, 11.604], [4.551, 5.313, 12.847], [10.109, 3.342, 10.528], [5.439, 8.671, 7.718], [9.689, 9.485, 11.237], [3.94, 5.146, 5.196], [1.858, 6.798, 5.605], [1.204, 4.914, 8.784], [4.308, 0.776, 5.894], [7.186, 6.222, 13.465], [0.349, 9.004, 12.199], [6.03, 9.64, 8.868], [7.02, 7.79, 5.811], [5.63, 9.305, 12.111], [3.245, 8.906, 11.048], [7.302, 1.797, 8.28], [9.813, 8.677, 9.763], [4.41, 7.724, 5.45], [0.564, 7.515, 6.282], [6.911, 8.482, 11.508], [9.622, 7.086, 5.654], [4.414, 2.258, 5.146], [2.267, 1.462, 11.805], [9.701, 0.625, 11.16], [1.221, 1.483, 8.767], [6.127, 2.892, 8.321], [3.434, 6.524, 5.932], [3.189, 5.05, 13.778], [3.928, 3.719, 7.268], [5.436, 10.142, 5.537], [4.317, 1.161, 7.486], [8.194, 6.815, 6.405], [3.628, 3.622, 5.68], [8.135, 2.38, 6.996], [2.249, 7.509, 13.066], [0.884, 2.815, 6.264], [3.536, 6.479, 7.542], [10.104, 1.458, 8.772], [1.424, 10.497, 6.343], [8.848, 4.271, 8.509], [2.868, 0.084, 5.606], [5.616, 8.594, 6.101], [7.959, 4.791, 13.378], [0.703, 9.109, 6.024], [7.029, 6.951, 11.995], [2.622, 3.049, 11.975], [4.964, 10.409, 9.804], [10.112, 3.799, 6.175], [3.934, 2.791, 9.673], [2.23, 6.176, 8.673], [1.507, 2.741, 7.78], [4.216, 6.493, 11.761], [8.268, 9.209, 11.932], [4.417, 9.983, 11.271], [2.315, 6.813, 10.114], [3.628, 7.734, 15.902], [6.62, 6.109, 19.237], [10.107, 0.623, 21.325], [8.359, 10.007, 21.038], [10.093, 0.805, 19.181], [6.607, 9.685, 22.85], [8.358, 7.283, 20.846], [8.355, 2.034, 20.839], [9.767, 10.137, 17.038], [1.641, 3.066, 14.443], [6.912, 3.407, 18.871], [4.856, 8.538, 22.427], [10.33, 10.273, 15.066], [6.232, 8.481, 18.263], [1.356, 8.539, 22.431], [1.355, 4.761, 21.041], [6.737, 2.056, 14.515], [4.856, 10.008, 21.035], [8.356, 3.285, 22.425], [2.628, 3.249, 18.31], [8.357, 4.758, 21.038], [10.363, 6.119, 19.235], [1.333, 4.974, 18.305], [3.108, 1.992, 22.794], [3.111, 7.244, 22.803], [4.045, 2.244, 14.663], [6.606, 5.872, 21.329], [3.189, 0.851, 19.326], [8.053, 7.603, 18.673], [6.449, 0.812, 19.149], [4.854, 4.76, 21.039], [6.603, 7.244, 22.798], [6.605, 1.993, 22.792], [1.333, 6.858, 17.266], [5.654, 5.826, 13.907], [4.852, 7.285, 20.843], [2.916, 6.004, 19.24], [4.854, 2.034, 20.838], [10.103, 1.991, 22.797], [1.356, 10.009, 21.038], [3.106, 0.623, 21.323], [1.353, 7.287, 20.848], [9.802, 8.676, 18.578], [8.65, 2.345, 18.716], [8.358, 8.537, 22.429], [4.934, 1.928, 18.722], [3.105, 9.685, 22.851], [1.353, 2.036, 20.841], [4.855, 3.285, 22.424], [10.108, 9.684, 22.854], [10.104, 7.242, 22.807], [1.253, 8.025, 18.799], [10.106, 5.875, 21.332], [1.432, 1.572, 18.597], [1.354, 3.287, 22.427], [6.608, 0.622, 21.323], [3.105, 5.875, 21.331], [2.278, 6.553, 15.245], [5.477, 10.147, 16.183], [8.578, 1.185, 17.133], [4.956, 4.047, 11.984], [6.654, 4.785, 17.46], [4.685, 7.086, 18.653], [2.811, 2.919, 16.152], [6.605, 4.433, 22.852], [7.964, 3.927, 16.176], [10.43, 3.341, 18.547], [3.294, 8.559, 18.446], [4.947, 5.727, 17.27], [10.106, 4.432, 22.854], [3.34, 9.626, 16.602], [3.104, 4.433, 22.854], [7.804, 7.235, 14.514], [8.071, 7.465, 15.933], [6.546, 9.382, 16.996], [1.04, 9.065, 13.943], [0.52, 1.55, 14.567], [5.377, 1.561, 15.589], [4.011, 3.282, 11.101], [1.115, 1.783, 16.507], [1.247, 0.939, 12.936], [2.559, 3.663, 13.398], [8.081, 8.912, 16.68], [1.344, 9.937, 17.654], [8.023, 6.41, 17.103], [2.081, 4.8, 16.35], [9.539, 2.386, 14.17], [3.727, 0.751, 11.964], [2.426, 9.882, 14.86], [5.363, 2.973, 16.906], [3.743, 1.168, 17.02], [8.024, 3.334, 14.51]]}, "structure_after_r2SCAN": {"cell_angstrom": [10.5, 10.5, 28.0], "elements": "O Si O O O O Si O O O Si O O Si O O Si Si Si O O Si O O O Si Si O Si O O O Si O O Si Si O O Si O Si O Si O O O O Si Si O O Si O O Si O O Si O O O O O O O Si O O O Si O O O Hf O O O O O Hf O O Hf O O Hf O O O Hf O O O Hf O O O Hf O Hf O O O O O O O O O O O Hf O O Hf Hf Hf O O Hf O O Hf Hf Hf Hf Hf Hf Hf O O O Hf Hf Hf O O O O O O Hf O O Be Be Ti Ti Ti Be O O Be O O O O O O O O O Ti", "tags": "01001000101100110111010010110011010010011000100000010010000101110110111111221222111211221221211221211122211212222211212222212122211111112111121211111111111111111111", "positions_angstrom": [[7.891, 5.193, 6.284], [9.431, 1.853, 10.179], [6.822, 0.282, 8.014], [1.609, 0.13, 7.965], [1.777, 1.315, 10.24], [0.536, 1.276, 5.843], [8.693, 3.921, 6.948], [8.406, 7.182, 7.986], [0.646, 7.688, 14.875], [0.491, 7.145, 7.878], [10.154, 4.585, 9.48], [7.879, 1.917, 9.797], [2.058, 3.404, 5.334], [9.74, 7.282, 8.924], [9.848, 6.086, 10.004], [6.9, 8.691, 9.831], [4.563, 2.6, 8.223], [2.994, 7.386, 11.589], [4.74, 5.32, 12.754], [10.123, 3.342, 10.524], [5.439, 8.671, 7.718], [9.729, 9.489, 11.2], [3.94, 5.146, 5.196], [1.858, 6.798, 5.605], [1.206, 4.918, 8.791], [4.308, 0.776, 5.894], [7.417, 6.128, 13.189], [0.432, 8.983, 12.08], [6.03, 9.64, 8.868], [7.02, 7.79, 5.811], [5.692, 9.276, 12.074], [3.245, 8.906, 11.149], [7.302, 1.797, 8.28], [9.809, 8.694, 9.717], [4.41, 7.724, 5.45], [0.564, 7.515, 6.282], [6.981, 8.483, 11.45], [9.622, 7.086, 5.654], [4.414, 2.258, 5.146], [2.393, 1.5, 11.727], [9.726, 0.626, 11.142], [1.221, 1.483, 8.767], [6.127, 2.892, 8.321], [3.434, 6.524, 5.932], [3.411, 5.012, 13.702], [3.928, 3.719, 7.268], [5.436, 10.142, 5.537], [4.317, 1.161, 7.486], [8.194, 6.815, 6.405], [3.628, 3.622, 5.68], [8.135, 2.38, 6.996], [2.211, 7.321, 12.985], [0.884, 2.815, 6.264], [3.536, 6.479, 7.542], [10.107, 1.466, 8.766], [1.424, 10.497, 6.343], [8.848, 4.271, 8.509], [2.868, 0.084, 5.606], [5.616, 8.594, 6.101], [8.122, 4.686, 12.956], [0.703, 9.109, 6.024], [7.13, 6.915, 11.772], [2.728, 3.095, 11.86], [4.926, 10.351, 9.779], [10.112, 3.799, 6.175], [3.932, 2.778, 9.651], [2.266, 6.142, 8.671], [1.507, 2.741, 7.78], [4.355, 6.56, 11.756], [8.321, 9.208, 11.923], [4.452, 9.956, 11.278], [2.416, 6.781, 10.096], [3.753, 7.628, 15.717], [6.747, 5.997, 18.888], [10.234, 0.519, 20.986], [8.487, 9.903, 20.699], [10.21, 0.707, 18.831], [6.735, 9.581, 22.511], [8.485, 7.18, 20.507], [8.482, 1.93, 20.5], [9.874, 10.065, 16.798], [1.731, 3.118, 14.252], [7.026, 3.302, 18.498], [4.983, 8.434, 22.088], [10.456, 10.307, 14.848], [6.369, 8.35, 17.892], [1.483, 8.435, 22.092], [1.483, 4.657, 20.702], [6.824, 1.938, 14.127], [4.983, 9.904, 20.696], [8.483, 3.181, 22.086], [2.782, 3.165, 18.045], [8.484, 4.655, 20.7], [10.437, 6.021, 18.92], [1.449, 4.888, 18.056], [3.235, 1.888, 22.455], [3.238, 7.14, 22.464], [4.126, 2.146, 14.355], [6.734, 5.768, 20.99], [3.332, 0.755, 18.99], [8.204, 7.472, 18.347], [6.578, 0.714, 18.808], [4.981, 4.656, 20.7], [6.73, 7.14, 22.459], [6.733, 1.889, 22.453], [1.445, 6.793, 17.037], [5.918, 5.758, 13.767], [4.98, 7.181, 20.504], [3.078, 5.892, 18.919], [4.981, 1.93, 20.5], [10.23, 1.887, 22.458], [1.483, 9.905, 20.699], [3.233, 0.519, 20.984], [1.48, 7.183, 20.509], [9.92, 8.593, 18.309], [8.778, 2.265, 18.399], [8.485, 8.433, 22.09], [5.083, 1.85, 18.393], [3.232, 9.581, 22.512], [1.48, 1.932, 20.502], [4.982, 3.181, 22.085], [10.235, 9.58, 22.515], [10.231, 7.138, 22.468], [1.389, 7.994, 18.527], [10.233, 5.771, 20.993], [1.578, 1.489, 18.298], [1.482, 3.183, 22.088], [6.735, 0.518, 20.984], [3.232, 5.771, 20.992], [2.328, 6.524, 15.086], [5.618, 10.043, 15.853], [8.697, 1.126, 16.806], [5.11, 4.093, 11.817], [6.771, 4.702, 17.102], [4.81, 6.985, 18.307], [3.008, 2.905, 15.904], [6.733, 4.329, 22.513], [8.053, 3.852, 15.778], [10.548, 3.257, 18.243], [3.423, 8.488, 18.195], [5.065, 5.613, 16.929], [10.233, 4.328, 22.516], [3.498, 9.556, 16.354], [3.231, 4.329, 22.515], [8.161, 7.11, 14.178], [8.333, 7.365, 15.614], [6.694, 9.254, 16.64], [1.078, 9.055, 13.848], [0.625, 1.607, 14.387], [5.493, 1.462, 15.241], [4.107, 3.314, 11.038], [1.31, 1.745, 16.244], [1.381, 0.934, 12.823], [2.677, 3.718, 13.258], [8.24, 8.815, 16.343], [1.478, 9.866, 17.362], [8.186, 6.302, 16.763], [2.179, 4.744, 16.131], [9.64, 2.365, 13.841], [3.848, 0.797, 11.897], [2.587, 9.764, 14.616], [5.449, 2.915, 16.541], [3.911, 1.094, 16.703], [8.097, 3.247, 14.128]]}, "run_times": ["melt and quench of 2 cells with the learned potential PET-MAD, 64 runs (164 atoms): 2,217 to 6,527 s each on 4 vCPUs (AMD EPYC, Intel Xeon).", "r²SCAN relaxation, 128 runs (164 atoms): 104 to 839 s each on 16 vCPUs (AMD EPYC, Intel Xeon).", "HSE06 single point, 4 runs (164 atoms): 380 to 562 s each on 16 vCPUs (AMD EPYC)."]}